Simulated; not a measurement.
{"formula": "SbNS", "space_group": "P2_1/c", "property": "band gap", "method": {"name": "HSE06, without phonons or spin–orbit coupling, but for the values that name the coupling", "program": "dft", "known_error": "In our tests on 150 semiconductors to which it gave 1 to 4 eV, HSE06 missed the measured gap by 0.3 eV on average, and was up to about 1 eV too narrow in ionic ones."}, "notes": ["The change that spin–orbit coupling makes to the gap is from HSE06 made self-consistent with it.", "In our tests on 16 gaps under 4 eV, HSE06 with the coupling was 0.2 eV narrower than measured on average, and it can be 1 eV narrower in an ionic crystal.", "Coordinates of k are in the reciprocal axes of the conventional cell."], "structure": {"cell": {"a": 8.523, "b": 5.009, "c": 8.61, "beta": 97.03}, "sites": [["Sb", "4e", 0.0964, 0.1656, 0.4107], ["N", "4e", 0.4971, 0.1062, 0.0142], ["S", "4e", 0.1563, 0.6841, 0.7217]], "relaxed_in": "r²SCAN+rVV10", "starting_structure": "a calculated one from the Alexandria database"}, "values": {"band_gap_eV": 1.94, "gap_type": "indirect", "valence_top_at": "zone-boundary point k = (0, 0.5, 0.5)", "conduction_bottom_at": "Γ", "least_direct_gap_eV": 2.34, "least_direct_gap_at": "zone-boundary point k = (0.5, 0, 0)", "band_gap_with_spin_orbit_eV": 1.82, "least_direct_gap_with_spin_orbit_eV": 2.29}, "ground_state": {"method": "r²SCAN+rVV10", "program": "dft", "energy_above_hull_meV_per_atom": 90, "band_gap_eV": 1.49, "band_gap_with_spin_orbit_eV": 1.39, "magnetic_order": "none"}, "run_times": {"this_property": ["HSE06 single point with band energies, 2 runs (12 atoms): 16 s (12 k-points, bands at 2 k-points) and 29 s (48 k-points, bands at 4 k-points) on 16 vCPUs (AMD EPYC).", "HSE06+SOC single point with band energies (12 atoms, 12 k-points, bands at 2 k-points): 63 s on 16 vCPUs (AMD EPYC).", "Together these used 29 vCPU-minutes."]}}